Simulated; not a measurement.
{"film": "Mo5Si3", "face": "Mo₅Si₃(110)", "precursor": "Mo((CH3)3CN)2(N(CH3)2)2", "co_reactants": ["SiHCl3", "H2"], "about": "A calculated cycle of thermal atomic layer deposition (ALD), in growth on one face of the film itself, so it says nothing of nucleation on another material. Its values are calculated, and use a measurement only where they say so. The precursor and the process may never have been tried, and volatility wasn't calculated. * marks an adsorbed species, (g) a gas and (s) a solid. Formulas show which atoms are joined, and no multiple bonds.", "caveat": "In rev-vdW-DF2's tests of this slab with Cl, CO and an adatom, a finer k-mesh than the energies' moved an energy of adsorption by up to 0.01 eV (0.7%), a wider cell (where the site was the same) by 0.010 eV (0.5%), and more held layers by 0.11 eV (5.8%), where the percentages are of those energies' mean size.", "series": ["Thermal ALD on Mo₅Si₃(110) with SiHCl3 and then H2, in which the metal's precursor changes", "Thermal ALD on Mo₅Si₃(110) from Mo((CH3)3CN)2(N(CH3)2)2, in which the co-reactant changes", "Thermal ALD from Mo((CH3)3CN)2(N(CH3)2)2 and SiHCl3 and then H2, in which the film or its face changes"], "conditions": "Mo((CH3)3CN)2(N(CH3)2)2 at 10 Pa for 2 s, then SiHCl3 at 100 Pa for 10 s, then H2 at 100 Pa for 10 s, each followed by 5 s in vacuum.", "method": {"slab": "The slab was cut from the crystal at rev-vdW-DF2's lattice (a = 9.661, c = 4.905 Å), and is 6.8 Å thick, with its lowest 39% of atoms held and Si outermost. In rev-vdW-DF2 it had the lowest surface energy of 18 endings of 3 low-index faces that aren't polar, each in its smallest cell, at chemical potentials midway between those of the film's equilibria with its two neighbouring solids.", "dft": "Plane-wave PAW DFT in our DFT code. Each adsorbed fragment and each step was calculated alone on a slab about 11 to 14 Å wide. Learned potentials proposed poses and paths, and rev-vdW-DF2 gave the structures and the adsorbates' harmonic vibrations. r²SCAN+rVV10, optB88-vdW and RPBE are single points on those. optB88-vdW is close kin to rev-vdW-DF2, so their agreement shows little. RPBE has no dispersion, and can leave a molecule unbound on those structures, which acts as a false barrier to its landing, so its kinetics means little for bulky precursors.", "network": "The steps were listed by rule: the loss of each ligand, the scissions of small fragments, chosen transfers of H and of ligands, and the ways to volatile products. A step outside that list may be faster. A metal complex or silane that any of our cycles doses is taken only in the pose in which it lands, even where a step makes it on the face. Some have a form that is lower by 0.2 to about 2 eV, so such a step can be far too slow. A larger ligand breaks down only by the one or two routes that a rough search with the learned potential PET-MAD found easiest, and takes H in one order. That choice matters: for one Ru precursor, adding other cycles' carbon fragments cut the growth 7 to 600 times, and the precursor's own deposition thousands of times.", "rates": "Harmonic transition-state theory, on the adsorbates' own modes less a saddle's lowest, with those under 50 cm⁻¹ raised to that, and ideal gases with their full entropy. There's no tunnelling, and equivalent paths count once. Diffusion and a molecule's landing in its adsorbed state are assumed to have no barrier. An atom joins or leaves a solid, with no barrier, as a bare adatom. On a flat face a lone one usually lies well above the solid, so the last ligand may leave more easily at a real step or island. A metal atom can also do so with one of the face's O, as at a kink, and in a further run with one halogen. Either can give etching, which may or may not be real. Where DFT's layers of a compound film's own elements, or of Al or Zn, gather into islands, atoms also pass straight between those and the solids, which can speed etching as well as growth, though a step's values are a lone adatom's. Other atoms first have to leave theirs.", "simulation": "Our own mean-field rate equations, with 15 sites a nm² and nothing fitted to measurements, ran from the clean face for up to 100 cycles. Residues can go on building up for thousands, so even a growth that isn't marked as still changing may later fall, or stop. By-products never return, one with a metal, Si or B but no C or H leaves no faster than its vapour pressure in that functional allows (where it isn't also a reactant, and the calculated solids and 100 Pa of O2 can make it up; RPBE's is often many powers of ten above the others', and can give false etching), and the face keeps its structure. In a cycle, residues stay on top and block the face, and a solid that their chemical potentials favour is only noted. The precursor was also run by itself, on the steps that all its cycles on this face share, and once more with its metal's carbides, nitrides, oxides and phosphides free to grow and one atomic layer of the film within reach. Any carbon of its own can also become graphite, with no barrier, in a third such run, and in no other. In those three its own O, and its N except on a nitride, are crowded as its other fragments are. No other solid has a surface of its own, so the model can miss the growth of an oxide that ends a real window. The cycles ended sooner only where they repeated exactly, or were very slow to integrate. Any others are marked as still changing if their deposit varied by over 5% plus 0.005 atoms a nm² in the last 30, unless they swing. A swing's mean can depend on the time steps. The metal and each calculated compound of the film's two elements can grow, with no barrier to nucleation or to mixing, though a bare metal atom reaches a compound only through its pure solid, and one atomic layer of the earlier film can react in each cycle, or in the whole of a reactant's run by itself. Many windows rest on that depth. Si or B that nothing takes up stays adsorbed, so its dose limits itself by assumption. Bare foreign adatoms that are under 1e-20 a site name no solid, unless the face also holds islands of them, or bare carbon chains.", "crowding": "A fragment's binding weakens as in DFT's layers of it, or of one with the same two or more atoms other than H, and steeply beyond the densest, which a small cell can make too sharp for a large ligand. Any other, and NH3, is raised by the layer's spreading pressure times its van der Waals footprint, and if it's volatile by at most its binding. Any attraction in DFT's layers is left out, unless single atoms gather into islands. A gas with a calculated vapour pressure counts as volatile above 1e-4 Pa, a sharp switch that can itself start or stop the growth. Only this cycle's own layers lend their curves, so another cycle on this face may crowd the same fragment differently. A molecule that may lie on top of the layer takes almost no room, so one that evaporates slowly can pile up past a layer. A metal complex's saddle is raised as its reactants are, and any other by the mean of its two sides. There are no hydrogen bonds between unlike species, so NH3 and H2O are hindered too much. In 5678 of our rev-vdW-DF2 calculations of a fragment or a saddle in a layer of another, made after this rule was chosen, the mean rise was 0.52 eV, and 0.80 eV by this rule, whose mean error was 0.50 eV (77% of the rises' mean size). 40% of those layers were of O, CO, Cl or F, and 75% on pure metals. A full layer can jam, since a step's products need their whole size in it, which can give a false lack of growth. Growth can be very sensitive to those sizes: making one residue 7% smaller cut one cycle's a hundredfold, and giving fragments that differ only in H their own sizes, in place of one, moved some onsets by over 200 K, in several functionals alike. The model also assumes that H crowds only H, that bare metal atoms crowd only each other, that a co-reactant's own O, N, halogen, Si, B, Al or Zn species crowd only each other (but for O beside a halide or oxide precursor), and that all the rest crowd each other. In DFT's layers those groups do crowd each other. The assumption stands in for a real layer's defects and for reactions on top of it, so the groups' amounts can add up to more than a real face holds. One further run has a single group. Where a layer was calculated in two cells, and its lone fragment binds more strongly in the wider one than in the narrower, that gain is left out, as is any smaller repulsion."}, "checks_against_measurements": ["This model missed our pass mark against published processes (70% of each outcome right, and temperatures within 50 K, better than guessing their median and 75% in order). So did an earlier version, whose cases guided its changes. It ran at its own doses, on flat faces, and is fitted to no case, but wasn't built blind to any. Growth counted, self-limited or not, at any temperature that the paper tried, unless one foreign solid stayed favoured. The figures are rev-vdW-DF2's. Its new cases are too few for a pass. Of 6 processes that grew the metal, it grew it in 3, but all of those are just old cases with one more dose. In 6 that grew an oxide or a nitride, it grew no metal, but nothing else either. For 7 precursors, its temperatures of decomposition were a mean 219 K from the published ones (42% of the absolute temperature; +162 K with its sign), or 120 K (23%; +40 K) if their carbon can become graphite, against 85 K for guessing their median. Many of the published ones are only upper bounds, and one is disputed. On the old cases, which are no test of the changes, it grew the metal in 19 of the 24 that did (RPBE in 4, and rev-vdW-DF2 in 2 if every adsorbate crowds every other), and wrongly in 3 of the 11 that didn't. It was off by 78 K (16%; +58 K) in 18 lowest reported temperatures of growth, against 47 K for guessing, and by 267 K (50%; +255 K) in 8 of decomposition, or 126 K (24%; +37 K) with graphite, against 86 K. Temperatures outside 50 to 650 °C count as those ends, and without graphite 9 of the 15 precursors didn't decompose below 650 °C. Most of the processes that grew the metal burn the ligands of Ru, Rh or Ir, and none confirms the model's growth from a chloride, or of a silicide or an aluminide.", "The model also missed our pass mark on published processes for Co, Cu, Ni, Pt, W and four nitrides, with no silicide or aluminide among them. They were listed beforehand, but the model was then changed after runs on closely related cycles, and a few weren't calculated. In rev-vdW-DF2 it grew the metal in 13 of 15 that did (7 if every adsorbate crowds every other, and 4 in RPBE), though two of those were only a Cu precursor's own decomposition. The count stayed at 13 until more of nitrogen's steps were added, which made it 14, but that came after these results had been seen, so the gain is no test. It grew the metal in just 2 of 12 more that had been set aside as poorer tests. It grew a conducting nitride in 2 of 10 that did, and only from 450 °C. Of 28 that gave an oxide, another nitride or nothing, it wrongly grew the conductor in 11 (4 with that crowding), and nothing in 14. With O₂ or O₃ as the only co-reactant, all 12 processes of Co, Cu, Ni and W really gave oxides, but it gave the metal in 7. It was off by a mean 122 K (23% of the absolute temperature; +89 K with its sign) in 11 lowest reported temperatures of growth, most of all on the nitrides, against 79 K for guessing their median. In 11 temperatures of decomposition, many only bounds and none on Cu or Ni, it was off by 264 K (51%; +264 K), or 135 K (26%; +84 K) with graphite, against 66 K. Those figures count as 650 °C the 2 that didn't grow below that, and the 7 that didn't decompose (1 with graphite).", "Against the tabulated enthalpies of 26 whole reactions of 12 precursors (halides, carbonyls and RuO₄), for each molecule of precursor, the mean absolute error was 1.57 eV (47% of the mean size) in rev-vdW-DF2, 1.59 (47%) in r²SCAN+rVV10, 1.94 (57%) in optB88-vdW and 1.76 (52%) in RPBE. Every one was too far uphill in every method, so the methods' spread doesn't show this error. VASP repeated three of them in all but RPBE, and was a further 0.05 to 0.36 eV uphill (2% to 13% of the error). In rev-vdW-DF2, 93 differences between them of over 0.3 eV (5.1 on average) were 15% off, and 95% had the right sign. So rev-vdW-DF2 missed our pass mark (0.5 eV and 15%). For 3 that burn two precursors' ligands, the mean absolute error was 5.53 eV (8.9% of the mean size) in rev-vdW-DF2, 4.46 (7.1%) in r²SCAN+rVV10, 5.67 (9.1%) in optB88-vdW and 4.88 (7.8%) in RPBE. So rev-vdW-DF2 missed our pass mark (the same).", "Against 15 barriers of small molecules on Ru, Rh, Ir and NiAl, derived from measurements (three are those of functionals that match molecular beams, one of them RPBE), the mean absolute error was 0.41 eV (46% of the mean size) in rev-vdW-DF2, 0.50 (55%) in r²SCAN+rVV10, 0.35 (39%) in optB88-vdW and 0.16 (18%) in RPBE. On average rev-vdW-DF2 put the 7 from the gas 0.56 eV (77%) too low, the 5 splittings on the surface 0.29 eV (31%) too low and the 3 recombinations 0.28 eV (22%) too high. In rev-vdW-DF2, 29 differences between them of over 0.2 eV (0.87 on average) were 58% off, and 86% had the right sign. So rev-vdW-DF2 missed our pass mark (0.2 eV and 25%, with differences under 50% off and 85% right in sign). RPBE met it. Trends between faces are barely tested. No measured case had a halogen, a precursor or a large ligand, or was on Mo or a silicide.", "Against 9 binding energies of H, O and small molecules on Ru, Rh and Ir, derived from measurements, the mean absolute error was 0.33 eV (29% of the mean size) in rev-vdW-DF2, 0.49 (43%) in r²SCAN+rVV10, 0.33 (29%) in optB88-vdW and 0.29 (25%) in RPBE. In rev-vdW-DF2, all of them were too strong. RPBE's error is mostly that of NH₃ and two alkanes, which it binds too weakly or not at all. In rev-vdW-DF2, 7 differences between them of over 0.2 eV (0.61 on average) were 25% off, and 100% had the right sign. So rev-vdW-DF2 missed our pass mark (0.2 eV and 25%, with differences under 50% off and 85% right in sign). Trends between faces are barely tested. No measured case had a halogen, a precursor or a large ligand, or was on Mo or a compound."], "this_network": {"fragments": 103, "steps": {"with a saddle": 143, "with no saddle on their lowest proposed path": 5, "with an estimated top": 4, "dropped, since a fragment of theirs falls apart by itself": 1}, "layers": 19}, "how_steps_are_given": "Each functional's list is the reaction energy and the barrier (electronic, in eV), and log10 of the rate constant per second at 200, 300 and 400 °C. All are for the bare face, and count from reactants that lie apart, so crowding changes them. A rate is the constant times each reactant's coverage, and a landing's is for one site at its dose's pressure. The bonds and the prefactor are rev-vdW-DF2's, and the prefactor goes with the electronic barrier at 300 °C. The lists of fastest steps rank only scissions, chosen transfers and desorption, and not additions or most other reverse steps, which may be faster.", "cycle": {"simulation": "rev-vdW-DF2's at 450 °C", "outcome": "self-limited growth, off the film's composition, with solid Si3N4 favoured", "its last cycle's balance for each Mo atom, to two figures, without traces but with side reactions, which an endless supply of gas can make huge": "Mo((CH3)3CN)2(N(CH3)2)2(g) + 29 SiHCl3(g) → 0.33 Mo3Si(s) + 2.1 CH3C(CH2)CH3(g) + 1.5 CH3NCH2(g) + 29 SiCl2(g) + 1.1 HCN(g) + 2.6 H2(g) + 0.75 N2(g) + 30 HCl(g)", "route": "One closed route along that cycle's net flows, for one unit of Mo3Si. Others run beside it, so its net reaction needn't be the balance. This route uses up Mo3Si in the dose of SiHCl3, unlike the simulated dose as a whole, which gains it. On balance this route takes up no H2.", "net": {"reaction": "3 Mo((CH3)3CN)2(N(CH3)2)2(g) + SiHCl3(g) → Mo3Si(s) + 6 CH3C(CH2)CH3(g) + 6 CH3NCH2(g) + 5 H2(g) + 3 N2(g) + 3 HCl(g)", "electronic energy, and free energy at 200, 300 and 400 °C with each gas at 1 bar, in eV": {"rev-vdW-DF2": [12.88, -2.76, -5.55, -8.34], "r²SCAN+rVV10": [14.11, -1.53, -4.32, -7.11], "optB88-vdW": [13.47, -2.17, -4.95, -7.74], "RPBE": [8.74, -6.91, -9.69, -12.48]}, "agreement": "The functionals agree on the sign at 300 °C, where they differ by up to 5.37 eV, or 88% of its mean size.", "by_other_methods": {"about": "Enthalpy at 298 K, partly from measurement. The gases and the solid's free atoms are in each method, in Gaussians, with rev-vdW-DF2's vibrations. The atoms condense by their elements' measured enthalpies of sublimation (CRC Handbook, 2000), and a compound forms from its elements in rev-vdW-DF2. It has no spin–orbit coupling, whose lowering of a heavy atom would put deposition further downhill. No rate or simulation uses it. Against the tabulated enthalpies of 12 reductions of gaseous halides and oxides by H₂, the mean absolute error was 0.46 eV (20% of the mean size) in ωB97M-V, 0.55 (23%) in ωB97M(2) and 0.35 (15%) in CCSD(T). So ωB97M-V missed our pass mark (0.5 eV and 15%). On the 26 reactions by which the slabs' methods were checked, the mean absolute error was 0.72 eV (21% of the mean size) in ωB97M-V, 0.85 (25%) in ωB97M(2) and 0.32 (9.4%) in CCSD(T). On the 3 that burn ligands, the mean absolute error was 1.68 eV (2.7% of the mean size) in ωB97M-V, 1.68 (2.7%) in ωB97M(2) and 0.32 (2.1%) in CCSD(T) (on the 1 that gave a value). No scored case had Rh or Ir.", "enthalpy_at_25_°C_eV": {"ωB97M-V": 6.04, "ωB97M(2)": 8.76}}}, "doses": [{"dose": "Mo((CH3)3CN)2(N(CH3)2)2", "sum": "3/4 Mo5Si3(s) + 3 Mo((CH3)3CN)2(N(CH3)2)2(g) → 9/4 Mo3Si(s) + 6 CH3C(CH2)CH3(g) + 6 CH3NCH2(g) + 6 H2(g) + 6 N*", "steps": [{"step": "Mo((CH3)3CN)2(N(CH3)2)2(g) → Mo((CH3)3CN)2(N(CH3)2)2*", "times": "3", "rev-vdW-DF2": [-2.28, 0.0, 3.7, 3.6, 3.6], "r²SCAN+rVV10": [-2.6, 0.0, 3.7, 3.6, 3.6], "optB88-vdW": [-2.44, 0.0, 3.7, 3.6, 3.6], "RPBE": [0.24, 0.24, -9.9, -9.1, -8.6]}, {"step": "Mo((CH3)3CN)2(N(CH3)2)2* → Mo((CH3)3CN)2(N(CH3)2)* + N(CH3)2*", "times": "3", "note": "Its lowest proposed path had no saddle. Any further barrier is the height of a pose on that path over the lowest one.", "rev-vdW-DF2": [-1.38, 8.2, 8.9, 9.3], "r²SCAN+rVV10": [-1.34, 0.37, 8.4, 9.0, 9.4], "optB88-vdW": [-1.28, 0.41, 7.9, 8.6, 9.1], "RPBE": [-0.44, 0.77, 4.0, 5.4, 6.4], "log10_prefactor": 12.2}, {"step": "Mo((CH3)3CN)2(N(CH3)2)* → Mo((CH3)3CN)(N(CH3)2)* + (CH3)3CN*", "times": "3", "rev-vdW-DF2": [-1.6, 0.16, 11.6, 11.9, 12.0], "r²SCAN+rVV10": [-1.74, 0.05, 12.7, 12.7, 12.8], "optB88-vdW": [-1.46, 0.18, 11.4, 11.7, 11.9], "RPBE": [-0.98, 0.36, 9.4, 10.1, 10.5], "bonds_at_the_saddle": "Mo–N 2.74 Å", "log10_prefactor": 13.2}, {"step": "Mo((CH3)3CN)(N(CH3)2)* → Mo(N(CH3)2)* + (CH3)3CN*", "times": "3", "note": "Its lowest proposed path had no saddle. Any further barrier is the height of a pose on that path over the lowest one.", "rev-vdW-DF2": [-0.04, 0.42, 10.4, 11.4, 12.0], "r²SCAN+rVV10": [-0.02, 0.48, 9.7, 10.8, 11.5], "optB88-vdW": [-0.06, 0.33, 11.3, 12.1, 12.7], "RPBE": [-0.7, 0.0, 13.0, 13.1, 13.1], "log10_prefactor": 15.0}, {"step": "(CH3)3CN* → CH3C(CH2)(CH3)N* + H*", "times": "6", "rev-vdW-DF2": [0.05, 1.62, -3.8, -1.0, 0.9], "r²SCAN+rVV10": [0.02, 1.71, -4.8, -1.9, 0.2], "optB88-vdW": [0.08, 1.66, -4.3, -1.4, 0.6], "RPBE": [0.12, 1.77, -5.5, -2.4, -0.2], "bonds_at_the_saddle": "C–H 2.17 Å", "log10_prefactor": 13.2}, {"step": "CH3C(CH2)(CH3)N* → CH3C(CH2)CH3* + N*", "times": "6", "rev-vdW-DF2": [-0.22, 1.01, 3.7, 5.5, 6.8], "r²SCAN+rVV10": [-0.3, 1.05, 3.2, 5.1, 6.5], "optB88-vdW": [-0.25, 0.96, 4.3, 6.0, 7.2], "RPBE": [-0.5, 0.77, 6.2, 7.6, 8.6], "bonds_at_the_saddle": "C–N 2.49 Å", "log10_prefactor": 14.4}, {"step": "CH3C(CH2)CH3* → CH3C(CH2)CH3(g)", "times": "6", "rev-vdW-DF2": [1.36, 1.36, 4.0, 6.3, 8.0], "r²SCAN+rVV10": [1.5, 1.5, 2.5, 5.1, 7.0], "optB88-vdW": [1.37, 1.37, 3.9, 6.3, 7.9], "RPBE": [0.46, 0.46, 13.0, 13.1, 13.1], "log10_prefactor": 18.3}, {"step": "Mo(N(CH3)2)* → Mo(CH3NCH2)* + H*", "times": "3", "rev-vdW-DF2": [0.07, 0.8, 5.8, 7.0, 7.9], "r²SCAN+rVV10": [0.11, 0.89, 4.8, 6.2, 7.2], "optB88-vdW": [0.14, 0.87, 5.0, 6.4, 7.3], "RPBE": [0.66, 0.92, 4.5, 5.9, 7.0], "bonds_at_the_saddle": "C–H 1.66 Å", "log10_prefactor": 14.0}, {"step": "Mo(CH3NCH2)* → Mo* + CH3NCH2*", "times": "3", "rev-vdW-DF2": [0.02, 1.53, -2.9, -0.1, 1.8], "r²SCAN+rVV10": [-0.03, 1.6, -3.7, -0.8, 1.3], "optB88-vdW": [0.01, 1.54, -3.0, -0.2, 1.8], "RPBE": [0.03, 1.52, -2.9, -0.1, 1.9], "bonds_at_the_saddle": "Mo–N 3.74 Å", "log10_prefactor": 13.3}, {"step": "N(CH3)2* → CH3NCH2* + H*", "times": "3", "rev-vdW-DF2": [-0.28, 1.46, -1.0, 1.5, 3.2], "r²SCAN+rVV10": [-0.34, 1.46, -1.1, 1.4, 3.2], "optB88-vdW": [-0.23, 1.58, -2.3, 0.4, 2.3], "RPBE": [-0.11, 1.4, -0.4, 2.0, 3.7], "bonds_at_the_saddle": "C–H 1.42 Å", "log10_prefactor": 14.3}, {"step": "CH3NCH2* → CH3NCH2(g)", "times": "6", "rev-vdW-DF2": [2.3, 2.3, -5.1, -1.0, 1.9], "r²SCAN+rVV10": [2.45, 2.45, -6.7, -2.4, 0.7], "optB88-vdW": [2.28, 2.28, -4.9, -0.9, 2.0], "RPBE": [1.19, 1.19, 6.8, 8.8, 10.2], "log10_prefactor": 19.2}, {"step": "3/4 Mo5Si3(s) → 5/4 Mo3Si(s) + Si*", "reaction_energy_eV": {"rev-vdW-DF2": 0.93, "r²SCAN+rVV10": 1.01, "optB88-vdW": 0.9, "RPBE": 0.94}}, {"step": "2 H* → H2*", "times": "6", "note": "Its top is the highest of several saddles.", "rev-vdW-DF2": [1.01, 1.18, 2.1, 4.3, 6.0], "r²SCAN+rVV10": [1.17, 1.29, 0.9, 3.4, 5.2], "optB88-vdW": [0.96, 1.14, 2.5, 4.7, 6.3], "RPBE": [0.86, 1.11, 2.8, 5.0, 6.5], "bonds_at_the_saddle": "H–H 0.76 Å", "log10_prefactor": 14.8}, {"step": "H2* → H2(g)", "times": "6", "rev-vdW-DF2": [0.06, 0.06, 11.4, 11.4, 11.3], "r²SCAN+rVV10": [0.05, 0.05, 11.5, 11.4, 11.4], "optB88-vdW": [0.07, 0.07, 11.3, 11.2, 11.2], "RPBE": [-0.01, 0.0, 12.2, 12.0, 11.8], "log10_prefactor": 11.9}, {"step": "Mo* → Mo(s)", "times": "3", "reaction_energy_eV": {"rev-vdW-DF2": -1.62, "r²SCAN+rVV10": -1.6, "optB88-vdW": -1.6, "RPBE": -1.41}}, {"step": "3 Mo(s) + Si* → Mo3Si(s)", "reaction_energy_eV": {"rev-vdW-DF2": -1.43, "r²SCAN+rVV10": -1.61, "optB88-vdW": -1.33, "RPBE": -1.43}}]}, {"dose": "SiHCl3", "sum": "5/4 Mo3Si(s) + SiHCl3(g) + 6 N* → 3/4 Mo5Si3(s) + 1/2 H2(g) + 3 N2(g) + 3 Cl*", "steps": [{"step": "SiHCl3(g) → SiHCl3*", "rev-vdW-DF2": [0.0, 4.8, 4.8, 4.8], "r²SCAN+rVV10": [-0.41, 0.0, 4.8, 4.8, 4.8], "optB88-vdW": [-0.47, 0.0, 4.8, 4.8, 4.8], "RPBE": [0.36, 0.36, -2.3, -1.4, -0.7]}, {"step": "SiHCl3* → SiCl3* + H*", "rev-vdW-DF2": [-1.29, 0.08, 11.5, 11.7, 11.7], "r²SCAN+rVV10": [-1.29, 0.06, 11.7, 11.8, 11.8], "optB88-vdW": [-1.19, 0.11, 11.2, 11.4, 11.5], "RPBE": [-0.89, 0.22, 10.0, 10.4, 10.6], "bonds_at_the_saddle": "Si–H 1.55 Å", "log10_prefactor": 12.3}, {"step": "SiCl3* → SiCl2* + Cl*", "rev-vdW-DF2": [-0.82, 0.31, 9.6, 10.2, 10.6], "r²SCAN+rVV10": [-0.86, 0.33, 9.4, 10.0, 10.5], "optB88-vdW": [-0.83, 0.32, 9.5, 10.1, 10.5], "RPBE": [-0.8, 0.19, 10.9, 11.2, 11.5], "bonds_at_the_saddle": "Si–Cl 2.43 Å", "log10_prefactor": 12.9}, {"step": "SiCl2* → SiCl* + Cl*", "rev-vdW-DF2": [-0.33, 0.77, 4.4, 5.8, 6.8], "r²SCAN+rVV10": [-0.36, 0.87, 3.3, 4.9, 6.1], "optB88-vdW": [-0.3, 0.8, 4.1, 5.6, 6.6], "RPBE": [-0.22, 0.88, 3.2, 4.8, 6.0], "bonds_at_the_saddle": "Si–Cl 3.04 Å", "log10_prefactor": 12.6}, {"step": "SiCl* → Cl* + Si*", "rev-vdW-DF2": [-0.14, 0.93, 2.8, 4.6, 5.8], "r²SCAN+rVV10": [-0.13, 1.09, 1.2, 3.2, 4.6], "optB88-vdW": [-0.09, 0.94, 2.7, 4.5, 5.7], "RPBE": [0.01, 0.93, 2.9, 4.6, 5.8], "bonds_at_the_saddle": "Si–Cl 2.17 Å", "log10_prefactor": 12.8}, {"step": "2 H* → H2*", "times": "1/2", "values": "as above"}, {"step": "H2* → H2(g)", "times": "1/2", "values": "as above"}, {"step": "2 N* → N2*", "times": "3", "rev-vdW-DF2": [1.48, 2.74, -15.2, -10.2, -6.6], "r²SCAN+rVV10": [1.63, 2.97, -17.7, -12.2, -8.3], "optB88-vdW": [1.47, 2.83, -16.1, -10.9, -7.3], "RPBE": [1.05, 2.72, -14.9, -9.9, -6.4], "bonds_at_the_saddle": "N–N 1.69 Å", "log10_prefactor": 13.9}, {"step": "N2* → N2(g)", "times": "3", "rev-vdW-DF2": [0.49, 0.49, 10.9, 11.6, 12.2], "r²SCAN+rVV10": [0.5, 0.5, 10.7, 11.5, 12.0], "optB88-vdW": [0.5, 0.5, 10.8, 11.6, 12.1], "RPBE": [0.05, 0.05, 13.0, 13.1, 13.1], "log10_prefactor": 15.9}, {"step": "5/4 Mo3Si(s) + Si* → 3/4 Mo5Si3(s)", "reaction_energy_eV": {"rev-vdW-DF2": -0.93, "r²SCAN+rVV10": -1.01, "optB88-vdW": -0.9, "RPBE": -0.94}}]}, {"dose": "H2", "sum": "3/2 H2(g) + 3 Cl* → 3 HCl(g)", "steps": [{"step": "H2(g) → H2*", "times": "3/2", "rev-vdW-DF2": [-0.06, 0.0, 5.8, 5.7, 5.7], "r²SCAN+rVV10": [-0.05, 0.0, 5.8, 5.7, 5.7], "optB88-vdW": [-0.07, 0.0, 5.8, 5.7, 5.7], "RPBE": [0.01, 0.01, 5.8, 5.7, 5.7]}, {"step": "H2* → 2 H*", "times": "3/2", "note": "Its top is the highest of several saddles.", "rev-vdW-DF2": [-1.01, 0.17, 9.3, 9.6, 9.8], "r²SCAN+rVV10": [-1.17, 0.12, 9.8, 10.1, 10.2], "optB88-vdW": [-0.96, 0.18, 9.2, 9.5, 9.8], "RPBE": [-0.86, 0.25, 8.5, 8.9, 9.2], "bonds_at_the_saddle": "H–H 0.76 Å", "log10_prefactor": 11.1}, {"step": "Cl* + H* → HCl*", "times": "3", "rev-vdW-DF2": [1.91, 1.99, -6.9, -3.3, -0.7], "r²SCAN+rVV10": [2.05, 2.12, -8.4, -4.5, -1.8], "optB88-vdW": [1.91, 2.0, -7.1, -3.5, -0.9], "RPBE": [1.59, 1.82, -5.1, -1.8, 0.5], "bonds_at_the_saddle": "Cl–H 1.41 Å", "log10_prefactor": 14.2}, {"step": "HCl* → HCl(g)", "times": "3", "rev-vdW-DF2": [0.24, 0.24, 11.7, 12.0, 12.2], "r²SCAN+rVV10": [0.24, 0.24, 11.7, 12.0, 12.2], "optB88-vdW": [0.28, 0.28, 11.3, 11.7, 11.9], "RPBE": [-0.02, 0.0, 13.0, 13.1, 13.1], "log10_prefactor": 14.1}]}]}, "competing_reactions": {"fastest_steps_of_each_reactant_and_ligand": {"Mo((CH3)3CN)2(N(CH3)2)2*": [{"step": "Mo((CH3)3CN)2(N(CH3)2)2* → Mo((CH3)3CN)2(N(CH3)2)* + N(CH3)2*", "values": "as above"}, {"step": "Mo((CH3)3CN)2(N(CH3)2)2* → Mo(CH3C(CH2)(CH3)N)((CH3)3CN)(N(CH3)2)2* + H*", "rev-vdW-DF2": [-0.4, 1.08, 2.3, 4.1, 5.3], "r²SCAN+rVV10": [-0.46, 1.14, 1.6, 3.5, 4.8], "optB88-vdW": [-0.18, 1.17, 1.3, 3.2, 4.6], "RPBE": [1.19, 1.46, -1.7, 0.7, 2.4], "bonds_at_the_saddle": "C–H 1.58 Å", "log10_prefactor": 13.5}, {"step": "Mo((CH3)3CN)2(N(CH3)2)2* → Mo((CH3)3CN)2(N(CH3)2)2(g)", "rev-vdW-DF2": [2.28, 2.28, -0.3, 3.7, 6.4], "r²SCAN+rVV10": [2.6, 2.6, -3.8, 0.8, 4.0], "optB88-vdW": [2.44, 2.44, -2.0, 2.3, 5.3], "RPBE": [-0.24, 0.0, 13.0, 13.1, 13.1], "log10_prefactor": 23.7}], "SiHCl3*": [{"step": "SiHCl3* → SiHCl3(g)", "rev-vdW-DF2": [12.2, 12.8, 13.1], "r²SCAN+rVV10": [0.41, 0.41, 12.0, 12.6, 12.9], "optB88-vdW": [0.47, 0.47, 11.3, 12.0, 12.5], "RPBE": [-0.36, 0.0, 13.0, 13.1, 13.1], "log10_prefactor": 16.1}, {"step": "SiHCl3* → SiCl3* + H*", "values": "as above"}, {"step": "SiHCl3* → SiHCl2* + Cl*", "rev-vdW-DF2": [-2.0, 0.32, 8.6, 9.2, 9.6], "r²SCAN+rVV10": [-2.05, 0.39, 7.9, 8.6, 9.1], "optB88-vdW": [-1.91, 0.4, 7.8, 8.5, 9.0], "RPBE": [-1.6, 0.69, 4.7, 5.9, 6.8], "bonds_at_the_saddle": "Si–Cl 2.28 Å", "log10_prefactor": 12.0}], "H2*": [{"step": "H2* → H2(g)", "values": "as above"}, {"step": "H2* → 2 H*", "values": "as above"}], "(CH3)3CN*": [{"step": "(CH3)3CN* → CH3C(CH2)(CH3)N* + H*", "values": "as above"}], "N(CH3)2*": [{"step": "N(CH3)2* → CH3NCH2* + H*", "values": "as above"}]}, "the_precursor_alone": {"about": "One dose and purge of the precursor on the clean face at 400 °C, in rev-vdW-DF2's simulation.", "gases_given_off_less_taken_up_per_nm2": {"H2(g)": 30, "HCN(g)": 16, "CH3C(CH2)CH3(g)": 15, "Mo((CH3)3CN)2(N(CH3)2)2(g)": -7.5, "CH3NCH2(g)": 5.6, "C2H2(g)": 0.0096}, "left_on_each_nm2": {"N*": 7.5, "CCC*": 0.71, "CN*": 0.2}, "one_of_its_routes": "1/4 Mo5Si3(s) + Mo((CH3)3CN)2(N(CH3)2)2(g) → 3/4 Mo3Si(s) + 2 CH3C(CH2)CH3(g) + 2 CH3NCH2(g) + 2 H2(g) + 2 N*", "steps": [{"step": "Mo((CH3)3CN)2(N(CH3)2)2(g) → Mo((CH3)3CN)2(N(CH3)2)2*", "values": "as above"}, {"step": "Mo((CH3)3CN)2(N(CH3)2)2* → Mo((CH3)3CN)2(N(CH3)2)* + N(CH3)2*", "values": "as above"}, {"step": "Mo((CH3)3CN)2(N(CH3)2)* → Mo((CH3)3CN)(N(CH3)2)* + (CH3)3CN*", "values": "as above"}, {"step": "Mo((CH3)3CN)(N(CH3)2)* → Mo(N(CH3)2)* + (CH3)3CN*", "values": "as above"}, {"step": "(CH3)3CN* → CH3C(CH2)(CH3)N* + H*", "times": "2", "values": "as above"}, {"step": "CH3C(CH2)(CH3)N* → CH3C(CH2)CH3* + N*", "times": "2", "values": "as above"}, {"step": "CH3C(CH2)CH3* → CH3C(CH2)CH3(g)", "times": "2", "values": "as above"}, {"step": "Mo(N(CH3)2)* → Mo(CH3NCH2)* + H*", "values": "as above"}, {"step": "Mo(CH3NCH2)* → Mo* + CH3NCH2*", "values": "as above"}, {"step": "Mo* → Mo(s)", "values": "as above"}, {"step": "Mo(N(CH3)2)* + N(CH3)2* → Mo(N(CH3)2)2*", "rev-vdW-DF2": [0.45, 0.98, 2.9, 4.7, 6.0], "r²SCAN+rVV10": [0.46, 1.01, 2.6, 4.5, 5.8], "optB88-vdW": [0.49, 0.96, 3.2, 5.0, 6.2], "RPBE": [0.73, 0.85, 4.4, 5.9, 7.0], "bonds_at_the_saddle": "Mo–N 3.44 Å", "log10_prefactor": 13.4}, {"step": "Mo(N(CH3)2)2* → Mo(CH3NCH2)(N(CH3)2)* + H*", "rev-vdW-DF2": [-0.5, 0.58, 7.9, 8.8, 9.4], "r²SCAN+rVV10": [-0.48, 0.65, 7.2, 8.2, 8.9], "optB88-vdW": [-0.49, 0.64, 7.3, 8.3, 9.0], "RPBE": [-0.46, 0.64, 7.3, 8.3, 9.0], "bonds_at_the_saddle": "C–H 1.59 Å", "log10_prefactor": 13.9}, {"step": "Mo(CH3NCH2)(N(CH3)2)* → Mo(N(CH3)2)* + CH3NCH2*", "rev-vdW-DF2": [-0.23, 2.5, 4.4, 5.7], "r²SCAN+rVV10": [-0.32, 1.04, 2.2, 4.1, 5.5], "optB88-vdW": [-0.23, 1.03, 2.3, 4.2, 5.6], "RPBE": [0.97, 2.9, 4.8, 6.0], "bonds_at_the_saddle": "Mo–N 2.66 Å", "log10_prefactor": 13.3}, {"step": "CH3NCH2* → CH3NCH2(g)", "times": "2", "values": "as above"}, {"step": "2 H* → H2*", "times": "2", "values": "as above"}, {"step": "H2* → H2(g)", "times": "2", "values": "as above"}, {"step": "3/4 Mo5Si3(s) → 5/4 Mo3Si(s) + Si*", "times": "3/5", "values": "as above"}, {"step": "5/3 Mo(s) + Si* → 1/3 Mo5Si3(s)", "times": "3/5", "reaction_energy_eV": {"rev-vdW-DF2": -1.21, "r²SCAN+rVV10": -1.34, "optB88-vdW": -1.14, "RPBE": -1.21}}]}, "by_thermodynamics": {"about": "Each reactant's most favourable overall reaction by itself or with the film, whatever its rate, among the calculated solids and this network's gases, by rev-vdW-DF2's free energy at 300 °C.", "Mo((CH3)3CN)2(N(CH3)2)2": {"reaction": "19/7 Mo5Si3(s) + Mo((CH3)3CN)2(N(CH3)2)2(g) → 18/7 MoSi2(s) + Si3N4(s) + 12 MoC(s) + 15 H2(g)", "electronic energy, and free energy at 200, 300 and 400 °C with each gas at 1 bar, in eV": {"rev-vdW-DF2": [-3.82, -13.99, -15.39, -16.83], "r²SCAN+rVV10": [-2.81, -12.99, -14.38, -15.83], "optB88-vdW": [-3.96, -14.14, -15.53, -16.98], "RPBE": [1.77, -8.41, -9.8, -11.25]}, "agreement": "The functionals agree on the sign at 300 °C, where they differ by up to 5.73 eV, or 42% of its mean size."}, "SiHCl3": {"reaction": "0.03571 Mo5Si3(s) + SiHCl3(g) → 0.1786 MoSi2(s) + 3/4 SiCl4(g) + 1/2 H2(g)", "electronic energy, and free energy at 200, 300 and 400 °C with each gas at 1 bar, in eV": {"rev-vdW-DF2": [-0.14, -0.2, -0.21, -0.22], "r²SCAN+rVV10": [-0.15, -0.21, -0.22, -0.23], "optB88-vdW": [-0.09, -0.15, -0.16, -0.17], "RPBE": [-0.06, -0.12, -0.13, -0.14]}, "agreement": "The functionals agree on the sign at 300 °C, where they differ by up to 0.09 eV, or 50% of its mean size."}, "H2": "none"}, "decomposition_in_the_gas": {"method": "Single points in Gaussian bases in our DFT code, on PBE0-D3(BJ) structures, for the single steps that a search with the learned potential OrbMol-v2 found likeliest. Saddles have transition-state theory's rates, and bonds that break without one a ceiling, from rejoining at every collision. The rates are for 10 Pa of the vapour in 100 Pa of N2, and are forward ones alone, so less is lost where the products rejoin. Surfaces, chains and routes of several steps aren't counted, and can be far faster. Against 5 measured rates of silanes' and aluminium alkyls' eliminations at high pressure, the rates were off by a mean factor of 18.1 in ωB97M-V, 19.8 in PBE0-D3(BJ) and 86.0 in r²SCAN-D4. As free-energy barriers, in ωB97M-V, 8 differences between them of over 0.2 eV (0.68 on average) were 29% off, and 100% had the right sign. So ωB97M-V missed our pass mark (tenfold, with differences under 50% off and 85% right in sign). No transition metal's rate was checked, nor the slowing at low pressure. These rates aren't in the simulation.", "Mo((CH3)3CN)2(N(CH3)2)2": {"fastest_at_400_°C": "Mo((CH3)3CN)2(N(CH3)2)2 → Mo(CH3C(CH3)N)((CH3)3CN)(N(CH3)2)2 + CH3", "log10 of a ceiling on the calculated channels' forward rate per second at 200, 300 and 400 °C": {"ωB97M-V": [-6.4, -2.9, 0.1], "PBE0-D3(BJ)": [-5.2, -2.0, 0.5], "r²SCAN-D4": [-5.2, -1.6, 1.5], "ωB97M(2)": [-6.3, -3.0, -0.6]}}, "SiHCl3": {"fastest_at_400_°C": "SiHCl3 → SiCl2 + HCl", "log10 of the calculated channels' forward rate per second at 200, 300 and 400 °C": {"ωB97M-V": [-18.0, -12.5, -8.6], "PBE0-D3(BJ)": [-16.2, -11.0, -7.4], "r²SCAN-D4": [-15.6, -10.5, -7.0], "ωB97M(2)": [-18.8, -13.1, -9.2], "CCSD(T)": [-18.4, -12.8, -8.9]}}, "H2": {"fastest_at_400_°C": "H2 → 2 H", "log10 of a ceiling on the calculated channels' forward rate per second at 200, 300 and 400 °C": {"ωB97M-V": [-39.8, -31.6, -25.8], "PBE0-D3(BJ)": [-38.0, -30.1, -24.5], "r²SCAN-D4": [-39.4, -31.3, -25.6], "ωB97M(2)": [-39.8, -31.6, -25.8], "CCSD(T)": [-40.2, -31.9, -26.1]}}}}, "simulated_growth": {"about": "Simulated every 25 °C. Growth is the metal's atoms a nm² in the last cycle, and counts from 0.15. It's unlimited, as in chemical vapour deposition, if it's over 30 or if a dose of the precursor by itself still deposits over a quarter as much after 200 to 1,900 s of it, on the shared steps, which lack any traps or routes that this cycle's add. That deposit may then still be changing, by tenfold or more. What one reactant deposits otherwise is named at about that share, and etching is a net loss of the metal. Such rates assume an endless supply of gas. Self-limited growth needn't be saturated, since the cycle may clear the residues that stop a reactant by itself. A window is where growth is self-limited, the metal's share of the deposit is within 9 at.% of the film's, the precursor doesn't go on depositing with its residues, and no foreign solid is named. One is named only if it's favoured at the end of every dose (in unlimited growth, of the precursor's), among the elements and the incomplete set of compounds, nearly all binary, that were calculated. The face also has to hold over one atom a nm² of each of its foreign elements, even if only in whole ligands, so a solid may be favoured within a window too. Of several, the one that gains most for each of its atoms is named, though another may be more stable. All four functionals put every checked deposition from a halide, a carbonyl or RuO4 too far uphill, by about half of its enthalpy's mean size, so a lack of growth, or etching, may be false even where they agree.", "doubt": "Any metal from the precursor by itself grows at this compound face's rates, though it would soon cover the face, so such growth may be false. The precursor's carbon has no sink in the model's main runs, so any that stays shuts the face, and limits the growth by assumption. A lack of deposition by the precursor alone, or a window's upper end, is therefore no sign that it's stable. In the other limit, if its carbon can also become graphite with no barrier, which may be too easy, the precursor alone first goes on depositing at 475 °C in rev-vdW-DF2. Only bare C atoms and chains become graphite, so any other fragments can jam the face, and delay that by over 100 K. Near or below the simulated amounts of N*, DFT's layers rebuild the face or react, so their saturation is unsure, and a real face may go on reacting.", "rev-vdW-DF2": {"outcomes": {"50 °C": "no growth of Mo5Si3", "75 °C": "no growth of Mo5Si3, with solid MoC favoured", "100 to 150 °C": "no growth of Mo5Si3, with solid C favoured", "175 °C": "no growth of Mo5Si3, with solid Si3N4 favoured", "200 °C": "no growth of Mo5Si3, with solid C favoured", "225 to 425 °C": "no growth of Mo5Si3, with solid Si3N4 favoured", "450 to 500 °C": "self-limited growth, off the film's composition, with solid Si3N4 favoured", "525 to 550 °C": "self-limited growth, off the film's composition, with solid MoN favoured", "575 to 650 °C": "unlimited growth, off the film's composition, with solid C favoured"}, "°C": [100, 150, 200, 250, 300, 350, 400], "Mo in a cycle": [0, 0, 0.015, 0, 0, 0, 0.015], "Si in a cycle": [0, 0, 0, 0, 0.015, 0, 0.0076], "Mo from the precursor alone, with no sink for its carbon": [0, 0, 0, 0.012, 0.012, 0, 0], "Mo from the precursor alone, if its residues can form solids, and its carbon graphite, with no barrier": [0, 0, 0, 0.018, 0.01, 0, 0], "still_changing_in_the_last_cycle": "225 to 300 °C", "earlier_cycles_that_did_grow_where_the_last_doesn't,_if_ten_or_more": {"225 °C": 16, "250 °C": 23, "275 °C": 25, "300 °C": 21, "325 °C": 17, "350 °C": 12}, "C left in broken ligands by its first dose": [1.6, 0.53, 1.6, 2.5, 1.6, 1.6, 2.3], "at_400_°C_where_the_cycles_give_no_growth": {"left_on_each_nm2": {"N*": 15, "Cl*": 2.4}, "most_limiting_step": "2 N* → N2*, in the dose and purge of H2. Its barrier on the bare face is 2.74 eV. Made ten times faster both ways, it raises the growth a few cycles later from 0.015 to 0.11, the most of 31 tried that pile up no residue. Over the last 20 of 200 more cycles the mean growth is 0.11 with that haste, and 0.015 without."}}, "r²SCAN+rVV10": {"outcomes": {"50 to 550 °C": "no growth of Mo5Si3, with solid Si3N4 favoured", "575 °C": "unlimited growth, off the film's composition, with solid Si3N4 favoured; the precursor by itself deposits more if its residues can form MoN", "600 °C": "unlimited growth, off the film's composition, with solid Si3N4 favoured", "625 to 650 °C": "unlimited growth, off the film's composition, with solid C favoured"}, "°C": [100, 150, 200, 250, 300, 350, 400], "Mo in a cycle": [0, 0, 0, 0.032, 0, 0, 0], "Si in a cycle": [0, 0, 0, 0, 0.0072, 0, 0], "Mo from the precursor alone, with no sink for its carbon": [0, 0, 0, 0, 0.014, 0, 0], "Mo from the precursor alone, if its residues can form solids, and its carbon graphite, with no barrier": [0, 0, 0, 0, 0.021, 0.018, 0], "still_changing_in_the_last_cycle": "275 °C", "earlier_cycles_that_did_grow_where_the_last_doesn't,_if_ten_or_more": {"275 °C": 21, "300 °C": 20, "325 °C": 16, "350 °C": 14, "375 °C": 12}, "C left in broken ligands by its first dose": [1.5, 0.083, 0.22, 1.0, 1.1, 1.7, 1.5], "at_400_°C_where_the_cycles_give_no_growth": {"left_on_each_nm2": {"N*": 15, "Cl*": 2.9}, "most_limiting_step": "2 N* → N2*, in the dose and purge of H2. Its barrier on the bare face is 2.97 eV. Made ten times faster both ways, it raises the growth a few cycles later from 0.00054 to 0.0039, the most of 29 tried that pile up no residue. Over the last 20 of 200 more cycles the mean growth is 0.004 with that haste, and 0.00054 without."}}, "optB88-vdW": {"outcomes": {"50 °C": "no growth of Mo5Si3, with solid Si3N4 favoured", "75 to 150 °C": "no growth of Mo5Si3, with solid C favoured", "175 °C": "no growth of Mo5Si3, with solid Si3N4 favoured", "200 °C": "no growth of Mo5Si3, with solid C favoured", "225 °C": "no growth of Mo5Si3, with solid Si3N4 favoured", "250 °C": "no growth of Mo5Si3, with solid C favoured", "275 to 500 °C": "no growth of Mo5Si3, with solid Si3N4 favoured", "525 °C": "unlimited growth, off the film's composition, with solid Si3N4 favoured; the precursor by itself deposits more if its residues can form MoN", "550 °C": "unlimited growth, off the film's composition, with solid MoN favoured; the precursor by itself deposits more if its residues can form MoN", "575 to 600 °C": "unlimited growth, off the film's composition, with solid MoN favoured", "625 to 650 °C": "unlimited growth, off the film's composition, with solid C favoured"}, "°C": [100, 150, 200, 250, 300, 350, 400], "Mo in a cycle": [0, 0, 0.026, 0.014, 0, 0, 0], "Si in a cycle": [0, 0, 0, 0, 0.019, 0, 0], "Mo from the precursor alone, with no sink for its carbon": [0, 0, 0, 0.026, 0.028, 0, 0], "Mo from the precursor alone, if its residues can form solids, and its carbon graphite, with no barrier": [0, 0, 0, 0.02, 0.023, 0, 0], "still_changing_in_the_last_cycle": "225 to 275 °C", "earlier_cycles_that_did_grow_where_the_last_doesn't,_if_ten_or_more": {"225 °C": 12, "275 °C": 16, "300 °C": 15, "325 °C": 14, "350 °C": 12}, "C left in broken ligands by its first dose": [1.4, 0.45, 0.97, 1.6, 1.2, 0.98, 0.98], "at_400_°C_where_the_cycles_give_no_growth": {"left_on_each_nm2": {"N*": 15, "Cl*": 2.6}, "most_limiting_step": "2 N* → N2*, in the dose and purge of H2. Its barrier on the bare face is 2.83 eV. Made ten times faster both ways, it raises the growth a few cycles later from 0.0018 to 0.013, the most of 22 tried that pile up no residue. Over the last 20 of 200 more cycles the mean growth is 0.014 with that haste, and 0.0018 without."}}, "RPBE": {"outcomes": {"50 to 650 °C": "no growth of Mo5Si3"}, "°C": [100, 150, 200, 250, 300, 350, 400], "Mo in a cycle": [0, 0, 0, 0, 0, 0, 0], "Si in a cycle": [0, 0, 0, 0, 0, 0.026, 0.071], "Mo from the precursor alone, with no sink for its carbon": [0, 0, 0, 0, 0, 0, 0], "Mo from the precursor alone, if its residues can form solids, and its carbon graphite, with no barrier": [0, 0, 0, 0, 0, 0, 0], "still_changing_in_the_last_cycle": "425 to 475 °C", "C left in broken ligands by its first dose": [0, 0, 0, 0, 0, 0, 0], "at_400_°C_where_the_cycles_give_no_growth": {"left_on_each_nm2": {"Cl*": 0.24}, "most_limiting_step": "None was confirmed. Making SiHCl3* → SiCl3* + H* ten times faster both ways raises the growth a few cycles later from 1.9e-07 to 1e-06, the most of 20 tried that pile up no residue, but that gain fades. Over the last 20 of 200 more cycles the mean growth is about 0 with that haste, and about 0 without. No other step was followed so long."}}, "rev-vdW-DF2, if every adsorbate crowds every other": {"50 °C": "no growth of Mo5Si3", "75 to 450 °C": "no growth of Mo5Si3, with solid Si3N4 favoured", "475 °C": "self-limited growth, off the film's composition, with solid Si3N4 favoured; the precursor by itself deposits more if its residues can form MoN", "500 to 550 °C": "self-limited growth, off the film's composition, with solid MoN favoured; the precursor by itself deposits more if its residues can form MoN", "575 °C": "unlimited growth, off the film's composition, with solid MoN favoured; the precursor by itself deposits more if its residues can form MoN", "600 to 650 °C": "unlimited growth, off the film's composition, with solid MoN favoured"}, "rev-vdW-DF2, if a metal atom can join or leave the film with one halogen, as at a kink": {"50 °C": "no growth of Mo5Si3", "75 °C": "no growth of Mo5Si3, with solid MoC favoured", "100 to 150 °C": "no growth of Mo5Si3, with solid C favoured", "175 °C": "no growth of Mo5Si3, with solid Si3N4 favoured", "200 °C": "no growth of Mo5Si3, with solid C favoured", "225 to 425 °C": "no growth of Mo5Si3, with solid Si3N4 favoured", "450 to 500 °C": "self-limited growth, off the film's composition, with solid Si3N4 favoured", "525 to 550 °C": "self-limited growth, off the film's composition, with solid MoN favoured", "575 to 650 °C": "unlimited growth, off the film's composition, with solid C favoured"}}, "one_simulated_cycle": {"about": "Cycle 9 of rev-vdW-DF2's simulation at 450 °C, on each nm². Only the largest amounts are given.", "doses": [{"dose": "Mo((CH3)3CN)2(N(CH3)2)2", "gases_given_off_less_taken_up": {"H2(g)": 0.59, "CH3C(CH2)CH3(g)": 0.42, "CH3NCH2(g)": 0.31, "HCN(g)": 0.21, "Mo((CH3)3CN)2(N(CH3)2)2(g)": -0.21, "N2(g)": 0.027}, "left_after_its_purge": {"N*": 15, "Cl*": 0.8}, "change_in_solids": {"Mo(s)": 0.18, "Mo3Si(s)": 0.025}}, {"dose": "SiHCl3", "gases_given_off_less_taken_up": {"SiHCl3(g)": -5.9, "SiCl2(g)": 5.8, "H2(g)": 2.7, "HCl(g)": 0.57, "N2(g)": 0.055, "MoCl4(g)": 0.0073, "HCN(g)": 0.0059}, "left_after_its_purge": {"N*": 15, "Cl*": 6.2}, "change_in_solids": {"Mo(s)": -0.18, "Mo3Si(s)": 0.039}}, {"dose": "H2", "gases_given_off_less_taken_up": {"HCl(g)": 5.4, "H2(g)": -2.7, "N2(g)": 0.071, "NH3(g)": 0.006}, "left_after_its_purge": {"N*": 15, "Cl*": 0.8}, "change_in_solids": {}}]}, "simulated_window_up_to_400_°C": {"rev-vdW-DF2": "none", "r²SCAN+rVV10": "none", "optB88-vdW": "none", "RPBE": "none", "agreement": "No functional has one.", "rev-vdW-DF2, if every adsorbate crowds every other": "none", "rev-vdW-DF2, if a metal atom can join or leave the film with one halogen, as at a kink": "none"}}